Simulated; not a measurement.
{"subject": "Segregation of As in place of Si to the coincidence interface of tetragonal MoSi2(110) with N-terminated wurtzite AlN(000-1)", "series": ["Guests in place of Si at the coincidence interface of tetragonal MoSi2(110) with N-terminated wurtzite AlN(000-1), in which the guest changes", "As in place of Si at the interfaces of MoSi2 (C11b), in which the other material or the faces that meet changes"], "method": "Plane-wave PAW r²SCAN, at a cutoff of 510 eV, with no spin–orbit coupling, zero-point energy or entropy. The periodic cell has 153 sites and one guest for every 0.71 nm² of the interface, 9.0 Å from its images. Its size is fixed, and its second interface, whose atoms are held, is 15.7 Å away across the MoSi2. The learned potential PET-MAD proposed forms at the interface from 84 starts. r²SCAN relaxed 10 of those forms, mostly the likeliest to be lowest. The perfect crystal, in a cell of 81 sites, was searched likewise. Throughout, the perfect crystal included, the guest replaces one Si atom. It may prefer another sort of site, which isn't compared here. A guest beside a vacancy wasn't tried, and a large one may lie lower there. Nor was it tried on the sites of the AlN or inside that, where it may lie lower. Relaxations ran to 0.015 eV/Å, looser than the program's default, on 6 k-points with a Gaussian smearing of 0.25 eV. Each energy is a single point on 30 k-points, at a smearing of 0.15 eV, with a search for lower electronic states, extrapolated to no smearing. In those the program solves a few k-points and interpolates to the rest, which isn't its default, and the search's trials take a coarser mesh. The other cells' meshes are about as dense. The other methods are such single points on r²SCAN's lowest structures, scaled to their own volume of MoSi2: PBEsol (480 eV, lengths × 0.9978) and RPBE (480 eV, lengths × 1.0101). Neighbours are an element's atoms up to 1.25 times as far as its nearest. A segregation energy is a form's energy less that of the guest's lowest form in the perfect crystal, so a negative one means that the interface binds it. The perfect crystal's lowest form was also relaxed in r²SCAN in a cell of 432 sites. That changes its lowest energy by -0.05 eV in r²SCAN, -0.05 eV in PBEsol and -0.05 eV in RPBE, and the segregation energies count from there. Whether the guest would dissolve or precipitate isn't tested.", "known_errors": "In our tests on 6 cases at interfaces, twice the area moved the lowest segregation energy by 0.04 eV on average (8% of the mean size, and at most 0.11 eV), and the change in the work of separation by 0.07 eV on average (8% of the mean size, and at most 0.18 eV). Harder searches on other potentials found a form over 0.05 eV lower, in the bulk or at the interface, in none of 20 random cases, and on the faces in 4 of 20. None of those tests had a compound wire or SiO2. In MoSi2 and WSi2 a defect's energy can converge slowly with the cell's size. So a weak binding's sign may differ at a lower coverage. ", "lab_check": "Too few measurements could be compared to pass or fail our segregation energies at interfaces. Against the only one, a loosely measured enthalpy at Al's interface with Al₂O₃, r²SCAN bound the guest too weakly, by 57% of the measured size.", "clean_interface": {"method": "r²SCAN", "surface_cells_of_wire_and_partner": [4, 9], "angle_between_their_shortest_lattice_vectors_deg": 0.1, "wire_strain_percent": 0, "partner_principal_strains_percent": [-2.8, -3.1], "wire_thickness_A": 15.7, "partner_thickness_A": 10.5, "wire_atoms_in_a_full_layer": 12, "wire_atoms_added_at_the_interface": 9, "wires_outer_layers": [{"atoms": 9, "spacing_from_the_partners_first_layer_A": 1.87}], "pairs_across_the_interface": {"Mo-Al": {"shortest_A": 3.15, "within_3.3_A": {"pairs_per_nm2": 9.9, "mean_A": 3.2}}, "Mo-N": {"shortest_A": 2.15, "within_2.7_A": {"pairs_per_nm2": 4.2, "mean_A": 2.19}}, "Si-Al": {"shortest_A": 2.7, "within_2.78_A": {"pairs_per_nm2": 2.8, "mean_A": 2.71}}, "Si-N": {"shortest_A": 1.78, "within_2.18_A": {"pairs_per_nm2": 8.5, "mean_A": 1.81}}}, "work_of_separation_J_m2": 4.96, "parted_face": "The faces keep the interface's own arrangement or number of atoms, so they aren't both perfect.", "work_of_adhesion_against_a_perfect_face_J_m2": 3.94, "work_of_parting_one_layer_within_the_wire_J_m2": 3.26, "found_by": "learned potentials' searches over translations and the number of the wire's formula units, with the lowest forms relaxed in r²SCAN. The orientation and termination were chosen, and the interface was kept sharp."}, "in_the_perfect_crystal": [{"form": "in place of Si", "r²SCAN": {"site_without_the_guest": {"neighbours": "9 Si at a mean 2.88 Å and 5 Mo at a mean 2.60 Å", "Voronoi_volume_A3": 13.4}, "guest_to_neighbours_A": {"Mo": [2.6, 2.6, 2.6, 2.6, 2.63], "Si": [2.64, 2.69, 2.69, 2.69, 2.69, 3.22, 3.22, 3.22, 3.22]}, "guest_Voronoi_volume_A3": 13.8, "largest_move_of_the_host_A": 0.06, "guest_Bader_charge_e": -0.54}}], "at_the_interface": [{"form": "in place of Si, 0.9 Å from the plane", "such_places_per_nm2": 1.41, "r²SCAN": {"site_without_the_guest": {"neighbours": "1 N at a mean 1.83 Å", "Voronoi_volume_A3": 15.3}, "guest_to_neighbours_A": {"N": [1.98], "Mo": [2.56, 2.6, 2.62]}, "guest_Voronoi_volume_A3": 16.6, "largest_move_of_the_host_A": 0.17, "guest_Bader_charge_e": -0.13, "segregation_energy_eV": -0.6}}, {"form": "in place of Si, 0.8 Å from the plane", "such_places_per_nm2": 1.41, "r²SCAN": {"site_without_the_guest": {"neighbours": "1 N at a mean 1.83 Å", "Voronoi_volume_A3": 15.5}, "guest_to_neighbours_A": {"N": [1.99], "Mo": [2.57, 2.57, 2.63]}, "guest_Voronoi_volume_A3": 16.8, "largest_move_of_the_host_A": 0.13, "guest_Bader_charge_e": -0.11, "segregation_energy_eV": -0.59}}, {"form": "in place of Si, 3.0 Å from the plane", "such_places_per_nm2": 1.41, "r²SCAN": {"site_without_the_guest": {"neighbours": "5 Si at a mean 2.59 Å and 4 Mo at a mean 2.65 Å", "Voronoi_volume_A3": 14.9}, "guest_to_neighbours_A": {"Si": [2.36, 2.65, 2.67, 2.7], "Mo": [2.55, 2.68, 2.69, 3.06]}, "guest_Voronoi_volume_A3": 16.3, "largest_move_of_the_host_A": 0.19, "guest_Bader_charge_e": -0.7, "segregation_energy_eV": -0.56}}, {"form": "in place of Si, 3.0 Å from the plane", "such_places_per_nm2": 1.41, "r²SCAN": {"site_without_the_guest": {"neighbours": "5 Si at a mean 2.59 Å and 4 Mo at a mean 2.64 Å", "Voronoi_volume_A3": 14.8}, "guest_to_neighbours_A": {"Si": [2.37, 2.62, 2.68, 2.7, 2.95], "Mo": [2.54, 2.67, 2.67, 2.96]}, "guest_Voronoi_volume_A3": 16.0, "largest_move_of_the_host_A": 0.15, "guest_Bader_charge_e": -0.69, "segregation_energy_eV": -0.5}}, {"form": "in place of Si, 0.9 Å from the plane (the roomiest site)", "such_places_per_nm2": 1.41, "r²SCAN": {"site_without_the_guest": {"neighbours": "1 N at a mean 1.81 Å and 3 Si at a mean 2.68 Å", "Voronoi_volume_A3": 15.5}, "guest_to_neighbours_A": {"N": [1.96], "Si": [2.57, 2.83, 2.94], "Mo": [2.6, 2.62, 3.16]}, "guest_Voronoi_volume_A3": 17.2, "largest_move_of_the_host_A": 0.23, "guest_Bader_charge_e": -0.02, "segregation_energy_eV": -0.46}}, {"form": "in place of Si, 0.9 Å from the plane", "such_places_per_nm2": 1.41, "r²SCAN": {"site_without_the_guest": {"neighbours": "1 N at a mean 1.81 Å and 3 Si at a mean 2.68 Å", "Voronoi_volume_A3": 15.4}, "guest_to_neighbours_A": {"N": [1.96], "Si": [2.56, 2.81, 2.98], "Mo": [2.6, 2.64, 3.13]}, "guest_Voronoi_volume_A3": 17.2, "largest_move_of_the_host_A": 0.21, "guest_Bader_charge_e": -0.03, "segregation_energy_eV": -0.46}}, {"form": "in place of Si, 3.3 Å from the plane (the tightest site)", "such_places_per_nm2": 1.41, "r²SCAN": {"site_without_the_guest": {"neighbours": "5 Mo at a mean 2.56 Å and 6 Si at a mean 2.72 Å", "Voronoi_volume_A3": 13.2}, "guest_to_neighbours_A": {"Mo": [2.41, 2.5, 2.51, 2.56, 2.81], "Si": [2.57, 2.59, 2.69, 2.8, 2.89, 3.04]}, "guest_Voronoi_volume_A3": 13.6, "largest_move_of_the_host_A": 0.07, "guest_Bader_charge_e": -0.53, "segregation_energy_eV": -0.19}}], "lowest_form": {"segregation_energy_eV": {"r²SCAN": -0.6, "PBEsol": -0.47, "RPBE": -0.53}, "agreement": "The methods agree on the sign. In r²SCAN, PBEsol and RPBE the interface binds the guest. They span 0.13 eV, or 22% of the largest."}, "cohesion": {"method": "The cell is parted between its two materials by 13 Å of vacuum, with a dipole correction, and relaxed. The change in the work of separation is the guest's energy on the faces less that in its lowest form at the interface (Rice and Wang's measure), so a positive one strengthens it and a negative one embrittles it. This is ideal brittle parting, with no plasticity, and it matters only as far as the guest gathers there. r²SCAN relaxed 12 of the potential's forms on the faces. The two materials stay joined at the cell's second interface.", "lab_check": "This sort missed its lab check, of the sign of a guest's effect on adhesion. With the guest in the lowest form that counted on either face, r²SCAN (in some cases r²SCAN+rVV10) had the right sign in 12 of 13 cases where it lowers a measured adhesion, and in 6 of 11 where it raises one (3 of 11 before we found values on oxides' faces unsound, and stopped counting them). With the guest kept on the wire's face those were 9 of 13 and 9 of 11. Most of the measurements are loose, and a bare face can be far more reactive than a real one.", "doubts": ["Some of these results are doubtful; see the notes after them."], "with_the_guest_on_the_face_of_the_wire": {"form": "in place of Si, in the outermost plane of the face of MoSi2", "r²SCAN": {"site_without_the_guest": {"neighbours": "3 Si at a mean 2.68 Å and 3 Mo at a mean 2.53 Å"}, "guest_off_that_site_A": 0.48, "guest_to_neighbours_A": {"Si": [2.51], "Mo": [2.57, 2.69, 2.77]}, "largest_move_of_the_host_A": 0.29, "guest_Bader_charge_e": -0.55, "change_in_work_function_eV": 0.11, "segregation_energy_eV": -1.83}, "change_in_work_of_separation_eV_per_guest": {"r²SCAN": -1.24, "PBEsol": -1.2, "RPBE": -1.22}}, "with_the_guest_on_the_face_of_the_other_material": {"form": "1.2 Å beyond the outermost plane of the face of AlN, with one Si site left empty on the other face", "r²SCAN": {"site_without_the_guest": {"neighbours": "3 Si at a mean 2.49 Å and 3 Mo at a mean 2.73 Å"}, "guest_to_neighbours_A": {"N": [1.93, 1.96, 1.96], "Al": [2.64, 2.64, 2.65]}, "largest_move_of_the_host_A": 1.49, "guest_Bader_charge_e": 1.44, "change_in_work_function_eV": -0.72}}, "notes_on_the_results": {"doubts": ["In r²SCAN, PBEsol and RPBE, on the faces, the cell without the guest is magnetic, and the guest can change its moments.", "The clean MoSi2 parts more easily within itself, so this isn't where the joint would break, and its own atoms may also gain by staying on the other face.", "So its faces are metastable, and the value of a guest that disturbs them is unsure by up to about 1.1 eV."]}}, "structure": {"about": "The lowest form at the interface, relaxed in r²SCAN, in Å, from the guest outwards. The interface is normal to z.", "cell": [[9.035, 0.0, 0.0], [4.496, 7.837, 0.0], [1.153, 0.649, 26.192]], "atoms": "As 0.00 0.00 0.00; N 0.47 -0.42 1.88; Mo -0.96 2.36 -0.23; Mo -2.52 -0.62 -0.23; Mo -0.63 -1.13 -2.28; Al -1.03 0.46 2.56; Si 1.67 0.19 -2.26; Si -0.58 1.42 -2.43; Si 1.57 2.61 0.13; N -1.01 2.18 1.97; Al 2.00 0.44 2.44; N -2.49 -0.45 1.97; Al 0.49 -2.17 2.44; Si -1.49 -2.99 0.07; N 2.01 2.19 1.80; Si 1.60 -2.34 -2.06; N -1.00 -3.06 1.80; Si -3.43 1.75 0.07; Si -2.99 0.34 -2.41; Mo 1.56 2.78 -2.29; N 3.51 -0.42 1.82; Al 0.47 3.06 2.56; Si 2.45 -3.19 0.05; N 1.98 -3.05 1.81; Si 4.02 -0.72 0.14; Al -2.51 -2.17 2.55; Si -0.62 -3.75 -2.03; Si -2.86 -2.41 -2.29; Si 0.49 -0.46 -4.51; N -1.00 0.45 4.43; Si 3.80 1.55 -2.16; Al -2.50 3.04 2.50; Al -3.99 0.42 2.52; N 2.01 0.44 4.33; N 0.51 -2.17 4.33; Mo -1.79 0.87 -4.52; Mo -4.04 -3.02 -0.12; Si 0.50 2.18 -4.54; Al 0.51 -0.44 5.02; Si -1.76 -1.75 -4.51; Al 3.55 3.03 2.43; Mo 2.74 0.87 -4.52; N 0.50 3.04 4.43; N -4.01 -3.04 2.04; Mo 0.49 -3.05 -4.47; N -2.49 -2.18 4.42; Si 2.75 -1.75 -4.47; Al -1.02 2.18 5.06; Al -2.51 -0.43 5.03; Mo -5.13 -1.04 -2.28; N 5.05 2.15 1.77; Al 2.01 2.17 5.02; N -2.53 3.06 4.39; Al -0.98 -3.06 5.00; N -4.03 0.44 4.39; Si -1.81 3.48 -4.51; Si -4.06 -0.44 -4.53; Al 3.50 -0.43 5.03; Al 2.00 -3.04 5.05; Si 2.73 3.49 -4.47; N 3.51 3.04 4.32; Al -5.53 -2.18 2.52; Mo -4.03 -3.05 -4.50; Si -5.20 -3.69 -2.29; Mo -0.65 -1.08 -6.75; N 0.51 -0.44 6.91; Si 1.63 0.23 -6.76; Si -0.66 1.52 -6.79; Si 4.97 2.21 -4.48; Mo 6.08 2.86 -2.22; Al -4.02 -3.05 5.02; Si 1.60 -2.40 -6.75; N -2.51 -0.43 6.89; N -1.02 2.18 6.95; Si -2.91 0.22 -6.79; N -5.55 -2.17 4.39; Al 5.01 2.18 5.03; Mo 1.60 2.84 -6.76; N 2.00 2.17 6.90; N -0.98 -3.05 6.87; Al -1.01 0.43 7.56; Si -0.62 -3.69 -6.75; Si -2.91 -2.40 -6.77; N 3.50 -0.43 6.91; N 2.01 -3.05 6.94; Al 2.00 0.43 7.58; Mo -2.92 2.82 -6.75; Al 0.50 -2.17 7.57; Si 3.85 1.52 -6.77; Al 0.50 3.05 7.57; Al -2.51 -2.18 7.48; Al -4.02 0.44 7.53; N -4.03 -3.05 6.90; Al -2.53 3.05 7.61; Mo -5.17 -1.10 -6.76; N 5.01 2.18 6.90; Al 3.51 3.05 7.53; Si 0.48 -0.44 -9.01; Mo -1.78 0.87 -9.01; Si -5.15 -3.69 -6.77; Si 0.49 2.19 -9.04; Si -1.77 -1.74 -9.02; Mo 2.74 0.87 -9.02; Mo 0.49 -3.05 -9.00; N -1.01 0.41 9.45; Si 2.76 -1.74 -9.03; Al -5.52 -2.17 7.58; N 1.99 0.43 9.48; N 0.48 -2.17 9.46; Si -1.80 3.48 -9.04; Si -4.05 -0.44 -9.03; N -2.50 -2.18 9.34; N 0.51 3.04 9.46; Si 2.72 3.48 -9.03; Al 0.49 -0.44 10.17; N 3.52 -2.16 9.47; Mo -4.03 -3.05 -9.02; Al -2.53 -0.48 10.05; Al -1.00 2.16 10.16; N 3.50 3.07 9.39; Al 2.05 2.18 10.13; Si 5.00 2.19 -9.04; Al -1.04 -3.05 10.06; N 5.03 0.43 9.39; Al 3.54 -0.39 10.13; Al 2.01 -3.03 10.17; Al -3.98 -3.03 10.10; Mo -0.65 -1.09 -11.22; Si 1.62 0.23 -11.29; Si -0.66 1.52 -11.29; Al 4.95 2.14 10.12; Si 1.61 -2.40 -11.29; Si -2.91 0.23 -11.29; Mo 1.60 2.83 -11.28; Si -0.63 -3.70 -11.29; Si -2.92 -2.40 -11.29; N 6.50 3.04 9.51; Mo -2.91 2.83 -11.26; Si 3.85 1.52 -11.33; Mo -5.16 -1.09 -11.28; Si -0.59 -1.07 12.74; Si 1.59 0.19 12.73; Mo -0.62 1.51 12.78; Si -2.88 0.23 12.62; Si -5.14 -3.69 -11.35; Si 1.62 2.83 12.64; Mo 1.64 -2.39 12.78; Mo -2.86 -2.39 12.63; Si -0.68 4.11 12.57; Si 3.90 -1.10 12.65; Mo 3.88 1.52 12.67; Si 3.90 4.13 12.63; Si 6.15 2.83 12.64"}, "run_times": ["relaxations with the learned potential PET-MAD, which propose the guest's sites, 3 runs (81 to 153 atoms): 72 to 450 s each on 16 vCPUs (AMD EPYC).", "r²SCAN relaxation, 15 runs (81 to 153 atoms): 58 to 910 s each on 8 vCPUs (AMD EPYC, Intel Xeon).", "r²SCAN single point, with a search for lower electronic states, in the DFT code, 4 runs (81 atoms): 231 to 473 s each on 8 vCPUs (AMD EPYC, Intel Xeon).", "PBEsol stresses of the perfect crystal, for its lattice, in the DFT code (3 atoms): 20 s on 16 vCPUs (AMD EPYC).", "PBEsol single point, with a search for lower electronic states, in the DFT code, 4 runs (81 atoms): 78 to 196 s each on 8 vCPUs (AMD EPYC).", "RPBE stresses of the perfect crystal, for its lattice, in the DFT code (3 atoms): 19 s on 16 vCPUs (AMD EPYC).", "RPBE single point, with a search for lower electronic states, in the DFT code, 4 runs (81 atoms): 99 to 208 s each on 8 vCPUs (AMD EPYC).", "r²SCAN single point, with a search for lower electronic states, in the DFT code, 2 runs (153 atoms): 41 to 153 s each on one H200.", "r²SCAN single point, with a search for lower electronic states, in the DFT code, 7 runs (153 atoms): 634 to 1,930 s each on 16 vCPUs (AMD EPYC, Intel Xeon, Intel Xeon 6975P-C).", "PBEsol single point, with a search for lower electronic states, in the DFT code (153 atoms): 196 s on 16 vCPUs (AMD EPYC).", "PBEsol single point, with a search for lower electronic states, in the DFT code, 2 runs (153 atoms): 19 to 56 s each on one H200.", "RPBE single point, with a search for lower electronic states, in the DFT code (153 atoms): 227 s on 16 vCPUs (AMD EPYC).", "RPBE single point, with a search for lower electronic states, in the DFT code, 2 runs (153 atoms): 20 to 67 s each on one H200.", "r²SCAN relaxation (153 atoms): 31 s on one H200.", "r²SCAN relaxation, 6 runs (153 atoms): 1,170 to 3,092 s each on 16 vCPUs (AMD EPYC, Intel Xeon, Intel Xeon 6975P-C).", "r²SCAN relaxation, 16 runs (153 to 432 atoms): 19 to 113 s each on one H100.", "r²SCAN single point, with a search for lower electronic states, in the DFT code, 6 runs (153 to 432 atoms): 55 to 211 s each on one H100.", "PBEsol single point, with a search for lower electronic states, in the DFT code, 4 runs (153 to 432 atoms): 24 to 64 s each on one H100.", "RPBE single point, with a search for lower electronic states, in the DFT code, 4 runs (153 to 432 atoms): 21 to 61 s each on one H100.", "rev-vdW-DF2 stresses of the perfect crystal, for its lattice, in the DFT code (3 atoms): 36 s on 16 vCPUs (Intel Xeon).", "rev-vdW-DF2 single point, with a search for lower electronic states, in the DFT code, 2 runs (81 atoms): 112 to 127 s each on 8 vCPUs (AMD EPYC).", "rev-vdW-DF2 single point, with a search for lower electronic states, in the DFT code, 2 runs (432 atoms): 22 to 34 s each on one H100."]}